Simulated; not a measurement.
{"formula": "Ni7Pt5", "space_group": "P1", "property": "magnetic ground state among collinear orders", "method": {"name": "r²SCAN", "program": "dft", "known_error": "On metals of V to Ni other than oxides and halides in our tests, it told rightly whether a magnet has a net moment or is an antiferromagnet in 82 of 96, made strong magnets' net moments 14% too large on average, and gave moments to 13 of 22 that have no magnetic order. Its competing phases and elements may have used any of our builds. Put on one zero, their energies agreed within 0.13 meV per atom in nine of ten, but about one magnetic run in fifty ended in another state."}, "notes": ["The moments are spins alone, and a site's is that within a sphere whose radius is about 0.4 of its atom's shortest bond.", "A label such as Ni1 counts that element's sites, in the structure's order.", "The values with spin–orbit coupling rest on a further run, with no atom moved and the spins started along c. All the others leave it out.", "Moments that are too large can reverse the polarisation's sign, as they do in iron.", "Another structure of this formula, one from Alexandria in space group P2, lies 15 meV per atom below the crystal.", "In our tests r²SCAN made most magnetic metals' net moments too large, a few by over half. A weak moment can be several times too large, and even a large one may not be real."], "caution": "Some of these results are doubtful; see the notes after them.", "values": {"magnetic_order": "ferromagnetic", "kind_of_order_is_decided_in_this_method": true, "net_moment_μB_per_formula_unit": 7.71, "magnetisation_T": 0.58, "site_moments_μB": {"Ni1": 0.9, "Ni2": 0.92, "Ni3": 0.98, "Ni4": 0.97, "Ni5": 0.9, "Ni6": 0.97, "Ni7": 0.98, "Pt1": 0.31, "Pt2": 0.36, "Pt3": 0.35, "Pt4": 0.3, "Pt5": 0.33}, "spin_polarisation_at_fermi_level_percent": -58, "with_spin_orbit": {"sizes_of_spin_moments_μB": {"Ni": 0.93, "Pt": 0.31}, "net_spin_moment_μB_per_formula_unit": 7.5}, "without_it_on_the_same_k_points": {"sizes_of_spin_moments_μB": {"Ni": 0.95, "Pt": 0.33}, "net_spin_moment_μB_per_formula_unit": 7.76}, "list_of_orders": [{"order": "parallel spins", "energy_meV_per_magnetic_atom": 0}, {"order": "no moments", "energy_meV_per_magnetic_atom": 164}]}, "structure": {"cell": {"a": 5.287, "b": 5.856, "c": 5.878, "alpha": 72.14, "beta": 63.66, "gamma": 76.92}, "sites": [["Ni", "1a", 0, 0, 0], ["Ni", "1a", 0.0816, 0.3157, 0.1751], ["Ni", "1a", 0.243, 0.9946, 0.5149], ["Ni", "1a", 0.3234, 0.3248, 0.6728], ["Ni", "1a", 0.4146, 0.661, 0.8407], ["Ni", "1a", 0.754, 0.9915, 0.5081], ["Ni", "1a", 0.8397, 0.319, 0.6703], ["Pt", "1a", 0.1601, 0.6531, 0.3368], ["Pt", "1a", 0.4914, 0.0053, 0.9863], ["Pt", "1a", 0.5862, 0.3086, 0.1813], ["Pt", "1a", 0.6562, 0.6553, 0.3575], ["Pt", "1a", 0.9278, 0.6622, 0.8376]], "relaxed_in": "r²SCAN", "starting_structure": "a calculated one from the Alexandria database"}, "ground_state": {"method": "r²SCAN", "program": "dft", "energy_above_hull_meV_per_atom": 39}, "notes_on_the_results": {"notes": ["By their coarse meshes of k-points, the list's energies can be several meV off.", "The polarisation is averaged over about 0.1 eV, and is negative since it favours the minority spin.", "This is the lowest state found from 14 collinear starts. The list's distances and energies, per Ni, are from rougher runs with fewer k-points, on the structure relaxed from parallel spins. With the two compared states relaxed and with the full k-points, the best other state lies 155 meV per Ni higher."]}}